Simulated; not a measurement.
{"formula": "Fr2NaGaF6", "space_group": "R-3m", "property": "band gap", "method": {"name": "HSE06, without phonons or spin–orbit coupling, but for the values that name the coupling", "program": "dft"}, "notes": ["HSE06's band edges were sought on its k-mesh, at points where the ground state's bands lie at or near their edges, and where its own levels pointed to a narrower gap. So a place that symmetry doesn't fix is usually taken from those bands, and is only rough.", "The change that spin–orbit coupling makes to the gap is from HSE06 made self-consistent with it.", "Coordinates of k are in the reciprocal axes of the conventional cell.", "The remaining notes are on the crystal's structure and ground state.", "Nearly all the compounds of Fr from which the hull is built are copies of like elements' compounds, so a missing competing phase is likelier than usual."], "structure": {"cell": {"a": 6.337, "c": 30.437}, "sites": [["Fr", "6c", 0, 0, 0.128], ["Fr", "6c", 0, 0, 0.2819], ["Na", "6c", 0, 0, 0.4029], ["Ga", "3a", 0, 0, 0], ["Ga", "3b", 0, 0, 0.5], ["F", "18h", 0.1382, 0.8618, 0.4622], ["F", "18h", 0.1441, 0.8559, 0.0356]], "relaxed_in": "r²SCAN", "starting_structure": "a guess, made by putting other elements into another crystal's structure, with its cell estimated from like compounds, by learned potentials and a fit to DFT's volumes"}, "values": {"band_gap_eV": 7.97, "gap_type": "indirect", "valence_top_at": "near k = (0.28, 0, 1.33)", "conduction_bottom_at": "Γ", "least_direct_gap_eV": 8.03, "least_direct_gap_at": "Γ", "band_gap_with_spin_orbit_eV": 7.44, "gap_type_with_spin_orbit": "direct, or nearly so", "least_direct_gap_with_spin_orbit_eV": 7.44}, "ground_state": {"method": "r²SCAN", "program": "dft", "energy_above_hull_meV_per_atom": 0, "band_gap_eV": 6.78, "band_gap_with_spin_orbit_eV": 6.46, "magnetic_order": "none"}, "notes_on_the_results": {"on_the_method": {"known_error": "In our tests on 19 halides to which it gave over 6 eV, HSE06 was 2 eV narrower than the measured gap on average."}}, "run_times": {"this_property": ["HSE06 single point with band energies, 2 runs (20 atoms): 25 s (16 k-points, bands at 2 k-points) and 28 s (25 k-points, bands at 4 k-points) on 32 vCPUs (Intel Xeon).", "HSE06+SOC single point with band energies (20 atoms, 16 k-points, bands at 2 k-points): 20 min on 32 vCPUs (Intel Xeon).", "Together these used 11 vCPU-hours."]}}